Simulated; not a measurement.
{"formula": "Sc2SeS2", "space_group": "Immm", "property": "self-trapping of a carrier as a small polaron", "of": {"carrier": "hole"}, "method": {"name": "r²SCAN supercell at one k-point, searched from several distortions in PBEsol, with the carrier's self-interaction avoided by taking its energy from an orbital of the distorted, neutral cell and its forces from a run with a twentieth of it, and corrected for the cell's size", "program": "VASP 6.6.1, with our DFT code for the permittivities, and pydefect 0.10.1 for the correction", "known_error": "In 34 cases in oxides and halides, of which only three were free holes, it agreed with measurement on whether a carrier traps itself."}, "notes": ["A starting distortion around a single atom was calculated for S and Se, and for no other element.", "The remaining notes are on the crystal's structure and ground state.", "The gap in r²SCAN is typically 20 to 30% too narrow, by our tests."], "structure": {"cell": {"a": 3.765, "b": 5.112, "c": 11.86}, "sites": [["Sc", "4i", 0, 0, 0.1631], ["Se", "2b", 0, 0.5, 0.5], ["S", "4j", 0.5, 0, 0.3098]], "relaxed_in": "r²SCAN", "starting_structure": "a calculated one, made by putting other elements into a structure from the Materials Project or the Crystallography Open Database and relaxing it with the learned potential PET-OMat"}, "values": {"trapping_energy_eV": 0.0}, "ground_state": {"method": "r²SCAN", "program": "our DFT code", "energy_above_hull_meV_per_atom": 13, "magnetic_order": "none"}, "notes_on_the_results": {"notes": ["The supercell has 50 atoms, and its images lie 10.9 Å apart. In that cell, at one mean-value k-point, away from Γ, VASP relaxed four starting distortions with PBEsol, and then with r²SCAN the lowest that stayed localised and the likeliest that didn't. In r²SCAN, at that k-point, the undistorted cell's highest filled orbital is 55% on S, 33% on Se and 12% on Sc, counting only what lies within spheres about the atoms. The hole's level is the energy of the highest filled orbital of the distorted, neutral cell.", "A localised hole is only metastable, and costs 0.13 eV more than a free one at the valence-band top. So the trapping energy is given as 0. Its level lies 0.29 eV above that edge, and the distortion costs 0.42 eV.", "66% of its orbital is on one Se. The Se's 4 bonds to Sc, of 2.70 Å, lengthen by 0.12 Å.", "These energies already include pydefect's correction for the cell's small size, mostly for the ions' polarisation beyond it. It lowers the hole's energy by 0.15 eV and deepens its level by 0.29 eV, but those parts depend on the supercell, and only the totals belong to the crystal. The correction uses a high-frequency permittivity of 7.1 to 8.4 by axis, and a static permittivity of 15 to 22 by axis."]}, "run_times": {"this_property": ["Our DFT code, r²SCAN single point (5 atoms, 72 k-points): 5 s on 4 vCPUs (AMD EPYC).", "Our DFT code, r²SCAN DFPT Γ-point phonons, permittivity and Born charges with their ground state (5 atoms, 144 k-points, further k-points of its own for the field's response): 17 s on 16 vCPUs (AMD EPYC).", "pydefect, finite-size charge corrections, 5 runs: 2 to 6 s each on 4 vCPUs, summing to 17 s."]}}